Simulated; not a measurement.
{"material": "amorphous Ti₀.₇Hf₀.₃O₂ on InP", "family": "amorphous insulators on silicon, germanium and other cubic channels", "design": {"channel": "InP", "host": "Ti", "guest": "Hf", "share": 0.3, "nitrogen": 0}, "what": "one cell of amorphous Ti₀.₇Hf₀.₃O₂", "formula": "Hf10Ti24O68", "method": "Quenched from the melt with the learned potential PET-MAD, which also gave the vibrations, and relaxed with its cell in r²SCAN (our DFT code). The gap with vibrations is from one snapshot, so its difference from the gap at rest is noisy. A gap is at Γ. It passes over one filled level for every 20 anions, and up to as many empty ones that are spread over fewer than ten atoms. The number of empty levels that are passed over is 1 in r²SCAN, 0 in HSE06, and in dielectric-dependent PBE0 1 at rest and 1 in the snapshot. So those four gaps may not all end on the same level. With no empty level passed over in each, and the same filled ones, the gaps would be 3.32, 4.52, 4.88 and 4.63 eV. Our DFT code is version 0.2.0, and VASP is version 6.6.1, in our patched build r10. PET-MAD gives forces in two ways, as the gradient of its energy and by a quicker direct prediction, which needn't agree with it. This cell was quenched with the gradient, and the glasses in the method's own check against measurements with the direct forces. The optical permittivity is from r²SCAN in VASP.", "check_against_measurements": {"summary": "This method failed its check, against internal photoemission from one group on 12 channels and photoemission from seven groups on silicon. Between channels, a change in the insulator's conduction edge over the channel's valence edge was 0.68 eV off (root mean square), where 0.5 was allowed and predicting no change gives 0.70. A change of insulator was 0.69 eV off for electrons, against 0.64, and 0.87 for holes, against 0.92. Without silica, both were about twice as far off as predicting no change. Against internal photoemission, the conduction edges of insulators other than silica lay 0.5 eV too low on silicon, on average, and 0.5 eV too high on germanium. Barriers for holes were 0.7 eV too high on average, and Al₂O₃'s and HfO₂'s on silicon 0.9 to 2.3 eV too high. Nine of the alloy channels weren't compared, SiGe among them. The channel's gap, which the barrier for electrons subtracts, is unchecked, as are the density, the permittivity and the bonds.", "properties": {}}, "caveats": ["By our own rule, a cell is partly crystallised if its cations' strongest Bragg peak is over half a perfect crystal's. Glassy ones have 0.15 to 0.4 of it, and some lie between.", "The hybrid's gaps of these glasses can miss those of real films by about 2 eV either way. Silica's is 9.9 eV against a measured 8.9 (Afanas'ev and Stesmans, 2000)."], "quench_ps": 14.7, "partly_crystallised": false, "density_g_cm3": 5.146, "optical_permittivity_zz": 4.807, "gap_ev": {"r2scan": 3.387, "hse06": 4.518, "dielectric_dependent_pbe0": 4.946, "dielectric_dependent_pbe0_with_vibrations": 4.702}, "cations": {"Hf": {"anions_around": 6.2, "median_bond_angstrom": 2.1}, "Ti": {"anions_around": 5.292, "median_bond_angstrom": 1.914}}, "largest_force_left_ev_angstrom": 0.019, "structure_from_learned_potential": {"lattice_angstrom": [[10.931, 0.0, 0.0], [0.0, 10.931, 0.0], [0.0, 0.0, 10.931]], "sites_fractional": [["O", 0.2701, 0.2397, 0.7836], ["O", 0.5771, 0.5592, 0.7748], ["O", 0.8657, 0.6046, 0.074], ["O", 0.0103, 0.5425, 0.2709], ["Ti", 0.0473, 0.5311, 0.9005], ["O", 0.5408, 0.2221, 0.7368], ["O", 0.0935, 0.5174, 0.7266], ["O", 0.9268, 0.2628, 0.0802], ["O", 0.7324, 0.495, 0.254], ["Ti", 0.3194, 0.0348, 0.074], ["Hf", 0.7647, 0.544, 0.8305], ["Hf", 0.0665, 0.4323, 0.4041], ["O", 0.4903, 0.4685, 0.307], ["O", 0.9499, 0.082, 0.5247], ["Hf", 0.7449, 0.7749, 0.6013], ["O", 0.6259, 0.4838, 0.5057], ["O", 0.194, 0.1465, 0.0415], ["Hf", 0.325, 0.2982, 0.5076], ["Ti", 0.1074, 0.939, 0.2519], ["O", 0.3618, 0.1342, 0.5752], ["O", 0.3762, 0.2391, 0.339], ["O", 0.0244, 0.9023, 0.3879], ["O", 0.5664, 0.7599, 0.6031], ["O", 0.7566, 0.2963, 0.4496], ["Ti", 0.0444, 0.9196, 0.5515], ["O", 0.1026, 0.6144, 0.0369], ["Ti", 0.6414, 0.394, 0.3377], ["Ti", 0.7665, 0.4181, 0.5764], ["O", 0.7478, 0.3731, 0.7312], ["O", 0.4101, 0.4479, 0.9152], ["O", 0.2902, 0.8961, 0.9978], ["O", 0.8743, 0.8015, 0.2061], ["O", 0.7551, 0.1156, 0.6423], ["O", 0.2492, 0.4276, 0.378], ["Ti", 0.0712, 0.2194, 0.1559], ["Hf", 0.4889, 0.5747, 0.6115], ["O", 0.9316, 0.4504, 0.5351], ["Hf", 0.3782, 0.8296, 0.5558], ["Ti", 0.3349, 0.404, 0.2365], ["Ti", 0.4879, 0.5923, 0.9301], ["Ti", 0.2669, 0.7102, 0.1048], ["O", 0.5851, 0.1165, 0.4164], ["Ti", 0.8231, 0.2915, 0.9596], ["O", 0.7041, 0.924, 0.0372], ["O", 0.7739, 0.8384, 0.7783], ["Ti", 0.9898, 0.6592, 0.1639], ["Ti", 0.3143, 0.7899, 0.8285], ["Ti", 0.7035, 0.5624, 0.099], ["Ti", 0.7523, 0.8211, 0.335], ["O", 0.3117, 0.5711, 0.1928], ["O", 0.048, 0.2704, 0.3082], ["O", 0.8444, 0.1599, 0.8526], ["O", 0.9438, 0.8977, 0.9881], ["O", 0.7345, 0.9189, 0.4868], ["O", 0.6867, 0.6723, 0.9456], ["O", 0.3829, 0.7816, 0.1994], ["O", 0.5857, 0.003, 0.8178], ["O", 0.6637, 0.2061, 0.9705], ["O", 0.6161, 0.741, 0.281], ["O", 0.1485, 0.7849, 0.8221], ["O", 0.1252, 0.7866, 0.1816], ["O", 0.0068, 0.2611, 0.7258], ["Ti", 0.9224, 0.1238, 0.6905], ["Hf", 0.7642, 0.0994, 0.4414], ["O", 0.1496, 0.3955, 0.9033], ["Ti", 0.9923, 0.6016, 0.6124], ["O", 0.2037, 0.349, 0.137], ["O", 0.706, 0.4361, 0.9899], ["O", 0.0132, 0.9886, 0.7279], ["O", 0.4951, 0.7823, 0.8864], ["O", 0.7802, 0.0044, 0.2763], ["O", 0.4145, 0.6708, 0.445], ["O", 0.2514, 0.0191, 0.2419], ["O", 0.5333, 0.5928, 0.0975], ["O", 0.4776, 0.0639, 0.1728], ["O", 0.9587, 0.7839, 0.6217], ["O", 0.1995, 0.8819, 0.552], ["O", 0.3649, 0.9246, 0.727], ["O", 0.4081, 0.1374, 0.9535], ["O", 0.4321, 0.3177, 0.1096], ["Hf", 0.9732, 0.8321, 0.8256], ["Ti", 0.6455, 0.8494, 0.8983], ["O", 0.3519, 0.6873, 0.6925], ["O", 0.3944, 0.4241, 0.6089], ["O", 0.1532, 0.3273, 0.5581], ["O", 0.8078, 0.7085, 0.4361], ["Ti", 0.6688, 0.1433, 0.794], ["O", 0.4233, 0.9319, 0.4176], ["Ti", 0.5524, 0.2032, 0.1], ["Ti", 0.4646, 0.6592, 0.2798], ["Ti", 0.1421, 0.3439, 0.7285], ["Hf", 0.4024, 0.1066, 0.7525], ["O", 0.9113, 0.4292, 0.8961], ["O", 0.0051, 0.0467, 0.1726], ["O", 0.9317, 0.6485, 0.8302], ["O", 0.3246, 0.6601, 0.9522], ["Hf", 0.3023, 0.306, 0.9684], ["O", 0.0964, 0.6032, 0.4966], ["O", 0.795, 0.5933, 0.6491], ["Ti", 0.4452, 0.0777, 0.3465], ["Ti", 0.8504, 0.9455, 0.1192], ["O", 0.6395, 0.2649, 0.2229]]}, "structure_after_r2scan": {"lattice_angstrom": [[11.016, 0.136, -0.129], [0.136, 10.744, -0.177], [-0.129, -0.177, 10.97]], "sites_fractional": [["O", 0.2643, 0.2343, 0.7904], ["O", 0.5736, 0.5626, 0.782], ["O", 0.8984, 0.5682, 0.0573], ["O", 0.0219, 0.5559, 0.28], ["Ti", 0.0298, 0.5245, 0.9199], ["O", 0.5343, 0.2314, 0.746], ["O", 0.0918, 0.5131, 0.745], ["O", 0.9284, 0.267, 0.0845], ["O", 0.738, 0.5019, 0.2414], ["Ti", 0.3179, 0.0275, 0.0804], ["Hf", 0.7631, 0.5453, 0.8245], ["Hf", 0.0757, 0.4423, 0.4123], ["O", 0.4955, 0.47, 0.2976], ["O", 0.9436, 0.0738, 0.5239], ["Hf", 0.7437, 0.7817, 0.6006], ["O", 0.632, 0.496, 0.4923], ["O", 0.1909, 0.1395, 0.0466], ["Hf", 0.3288, 0.298, 0.5113], ["Ti", 0.1106, 0.9407, 0.2642], ["O", 0.3656, 0.1327, 0.5791], ["O", 0.3726, 0.2381, 0.3407], ["O", 0.0142, 0.8894, 0.385], ["O", 0.5674, 0.7652, 0.6064], ["O", 0.7607, 0.2991, 0.4368], ["Ti", 0.039, 0.9152, 0.5483], ["O", 0.1136, 0.6169, 0.0386], ["Ti", 0.6496, 0.4006, 0.3247], ["Ti", 0.7696, 0.4246, 0.5648], ["O", 0.7381, 0.3785, 0.7118], ["O", 0.4031, 0.431, 0.9176], ["O", 0.2845, 0.8849, 0.0032], ["O", 0.8551, 0.7795, 0.1906], ["O", 0.7488, 0.1201, 0.6369], ["O", 0.2559, 0.4364, 0.3849], ["Ti", 0.0705, 0.2192, 0.1636], ["Hf", 0.4966, 0.5784, 0.6081], ["O", 0.9362, 0.457, 0.5354], ["Hf", 0.375, 0.8347, 0.5558], ["Ti", 0.3347, 0.4039, 0.2417], ["Ti", 0.4791, 0.5728, 0.929], ["Ti", 0.2666, 0.7132, 0.0994], ["O", 0.5844, 0.1203, 0.409], ["Ti", 0.8187, 0.2941, 0.9654], ["O", 0.704, 0.9423, 0.0362], ["O", 0.7759, 0.8462, 0.7769], ["Ti", 0.9949, 0.6584, 0.1622], ["Ti", 0.3138, 0.7887, 0.8261], ["Ti", 0.7126, 0.5771, 0.0907], ["Ti", 0.7512, 0.8141, 0.3346], ["O", 0.3176, 0.5692, 0.1851], ["O", 0.0528, 0.275, 0.3161], ["O", 0.8408, 0.1652, 0.8498], ["O", 0.9465, 0.8915, 0.9942], ["O", 0.7279, 0.9192, 0.4815], ["O", 0.714, 0.6877, 0.951], ["O", 0.3778, 0.7838, 0.204], ["O", 0.5838, 0.0071, 0.8088], ["O", 0.6595, 0.2097, 0.9679], ["O", 0.6113, 0.7402, 0.284], ["O", 0.1497, 0.7891, 0.8145], ["O", 0.1246, 0.7907, 0.1825], ["O", 0.999, 0.2631, 0.7089], ["Ti", 0.9152, 0.1242, 0.6905], ["Hf", 0.7614, 0.0999, 0.4392], ["O", 0.1333, 0.3828, 0.9156], ["Ti", 0.9946, 0.601, 0.6276], ["O", 0.2006, 0.3474, 0.1459], ["O", 0.7032, 0.4456, 0.9828], ["O", 0.0098, 0.9899, 0.7299], ["O", 0.5001, 0.7895, 0.8912], ["O", 0.7875, 0.9986, 0.2774], ["O", 0.4141, 0.6714, 0.4451], ["O", 0.2546, 0.0204, 0.2483], ["O", 0.543, 0.5963, 0.0882], ["O", 0.4769, 0.0569, 0.1726], ["O", 0.9551, 0.7839, 0.6231], ["O", 0.1978, 0.892, 0.5414], ["O", 0.3596, 0.9248, 0.7297], ["O", 0.4026, 0.1264, 0.9578], ["O", 0.427, 0.3097, 0.1135], ["Hf", 0.9731, 0.8351, 0.8265], ["Ti", 0.6461, 0.8532, 0.8972], ["O", 0.3554, 0.6873, 0.6884], ["O", 0.4173, 0.4206, 0.6028], ["O", 0.162, 0.3377, 0.5668], ["O", 0.8076, 0.7043, 0.4357], ["Ti", 0.6653, 0.1486, 0.7897], ["O", 0.4284, 0.9309, 0.4216], ["Ti", 0.55, 0.1946, 0.0953], ["Ti", 0.4628, 0.6595, 0.2813], ["Ti", 0.1354, 0.3409, 0.7352], ["Hf", 0.4042, 0.1069, 0.7559], ["O", 0.8986, 0.4149, 0.8793], ["O", 0.0077, 0.0444, 0.1814], ["O", 0.9338, 0.6476, 0.8286], ["O", 0.3276, 0.6571, 0.946], ["Hf", 0.2904, 0.2957, 0.977], ["O", 0.1054, 0.6056, 0.5209], ["O", 0.7911, 0.5993, 0.6496], ["Ti", 0.4437, 0.0741, 0.3442], ["Ti", 0.8474, 0.9395, 0.1207], ["O", 0.6416, 0.2635, 0.214]]}, "run_times": ["r²SCAN and HSE06 on the channel's crystal in our DFT code (8 atoms): 28 s on 16 vCPUs (AMD EPYC).", "melt and quench of the insulator on the channel with PET-MAD, 10 runs (241 atoms): 702 to 1,224 s each on 16 vCPUs (AMD EPYC, Intel Xeon).", "r²SCAN relaxation of the stack in our DFT code, 10 runs (241 atoms): 287 to 960 s each on 16 vCPUs (AMD EPYC, Intel Xeon).", "melt, quench and vibrations of the glass with PET-MAD, on its energy's gradient, 6 runs (102 atoms): 4,078 to 4,319 s each on 4 vCPUs (AMD EPYC).", "r²SCAN relaxation of the glass in our DFT code, 6 runs (102 atoms): 180 to 432 s each on 16 vCPUs (AMD EPYC).", "levels of the glass in our DFT code, once with HSE06 and twice with dielectric-dependent PBE0, 6 runs (102 atoms): 377 to 1,117 s each on 16 vCPUs (AMD EPYC, Intel Xeon)."]}